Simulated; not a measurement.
{"formula": "K3ScSi2O7", "space_group": "P6_3/mmc", "property": "relaxed structure and formation energy", "method": {"name": "r²SCAN", "program": "dft", "known_error": "On oxides and halides in our tests, it missed measured formation enthalpies by 0.07 eV per atom and volumes by 1% on average. Its competing phases and elements may have used any of our builds. Put on one zero, their energies agreed within 0.13 meV per atom in nine of ten, but about one magnetic run in fifty ended in another state."}, "notes": ["A learned potential took the relaxation's first steps, and DFT finished it. No distortion of lower symmetry was looked for, except any that an order of spins or orbitals brings, so the crystal may be unstable against one.", "The hull is built from a list of measured and predicted phases of these elements, in the same method. Most of those were relaxed by a learned potential and then loosely by DFT, which in a few left the potential's cell as it was.", "In our tests the cohesive energies of 22 transition metals missed by 0.4 eV per atom on average, and a compound carries its elements' errors in proportion.", "A label such as K1 counts that element's sites, in the structure's order.", "The formation energy is relative to bcc K, hcp Sc (ferromagnetic in r²SCAN, unlike the real metal; the moments lower that metal by about 40 meV per Sc atom), diamond Si and O₂ molecules.", "Our list of phases has no other structure of this formula, so none was compared.", "The gap in r²SCAN is typically 20 to 30% too narrow, by our tests."], "structure": {"cell": {"a": 5.617, "c": 13.713}, "sites": [["K", "2b", 0, 0, 0.25], ["K", "4f", "1/3", "2/3", 0.5914], ["Sc", "2a", 0, 0, 0], ["Si", "4f", "1/3", "2/3", 0.1292], ["O", "2c", "1/3", "2/3", 0.25], ["O", "12k", 0.175, 0.35, 0.0922]], "relaxed_in": "r²SCAN", "before_relaxation": {"source": "a measured one from the Crystallography Open Database", "space_group": "P6_3/mmc", "cell": {"a": 5.606, "c": 13.642}, "sites": [["K", "2b", 0, 0, 0.25], ["K", "4f", "1/3", "2/3", 0.5942], ["Sc", "2a", 0, 0, 0], ["Si", "4f", "1/3", "2/3", 0.1293], ["O", "2c", "1/3", "2/3", 0.25], ["O", "12k", 0.1752, 0.3504, 0.0924]]}}, "values": {"formation_energy_eV_per_atom": -2.916, "energy_above_hull_meV_per_atom": 0, "cohesive_energy_eV_per_atom": 5.67, "band_gap_eV": 4.2, "gap_is_direct": true, "least_direct_gap_eV": 4.2, "density_g_per_cm3": 2.93, "volume_Å3_per_atom": 14.41, "magnetic_order": "none", "dimensions_of_bonding": 3, "is_polar": false, "nearest_neighbours_Å": {"Si–O": 1.62, "Sc–O": 2.12, "K–O": 2.75}, "neighbours": {"K1": "9 O (6 at 2.75 and 3 at 3.24 Å)", "K2": "9 O (6 at 2.81 and 3 at 2.95 Å)", "Sc": "6 O at 2.12 Å [ScO₆ octahedron]", "Si": "4 O (3 at 1.62 and 1 at 1.66 Å) [SiO₄ tetrahedron]", "O1": "2 Si at 1.66 Å (180° apart) and 3 K at 3.24 Å", "O2": "1 Si at 1.62 Å, 1 Sc at 2.12 Å (Si–O–Sc 162°) and 4 K (1 at 2.75, 2 at 2.81 and 1 at 2.95 Å)"}, "shortest_distances_of_other_pairs_Å": {"K–Si": 3.03, "Si–Si": 3.31, "K–Sc": 3.43, "Sc–Si": 3.69, "K–K": 3.9}, "lowest_mixture_of_other_formulas": [{"formula": "K2SiO3", "space_group": "Cmce", "share_of_atoms": 0.462, "formation_energy_eV_per_atom": -2.538, "structure_is_by_analogy": true}, {"formula": "K3ScSi3O9", "space_group": "Pmn2_1", "share_of_atoms": 0.41, "formation_energy_eV_per_atom": -2.94, "structure_is_by_analogy": true}, {"formula": "Sc2O3", "space_group": "Ia-3", "share_of_atoms": 0.128, "formation_energy_eV_per_atom": -3.857, "structure_is_from": "the Materials Project"}], "energy_above_that_mixture_meV_per_atom": -44}, "measured": ["Measured at an unlisted temperature: a = 5.606 Å and c = 13.642 Å (Napper et al., Journal of Chemical Crystallography, 2004; COD 1535882). The relaxed volume is 0.9% larger. In the measured cell, the relaxed fractional coordinates put every atom within 0.04 Å of its measured place.", "Measured: volume 14.28 Å³/atom (diffraction)."], "notes_on_the_results": {"notes": ["Through its 6 O, Sc shares corners with 6 Si. Through its 4 O, Si shares corners with 3 Sc and 1 Si (Si–O–Si 180°). That count leaves out K.", "The K₂SiO₃ in the mixture lies 5 meV per atom below a measured form, which is in space group P2_1/c (COD 1530995).", "The relaxed crystal is itself among the listed phases, one from the Materials Project, and the Materials Project or the COD lists a sample in its space group.", "No moments survive from a start with parallel spins.", "The band gap is direct, at Γ."]}, "run_times": {"relaxation_and_ground_state": ["r²SCAN single point, 2 runs (26 atoms): 17 s (147 k-points) and 21 s (32 k-points, spin-polarised) on 4 vCPUs (AMD EPYC).", "r²SCAN relaxation (26 atoms, 32 k-points, 5 steps): 20 s on 4 vCPUs (AMD EPYC).", "r²SCAN single point with band energies (26 atoms, 32 k-points, bands at 38 k-points): 18 s on 16 vCPUs (AMD EPYC).", "r²SCAN single point with band energies (26 atoms, 32 k-points, bands at 3 k-points): 11 s on 4 vCPUs (AMD EPYC).", "Together these used 9.4 vCPU-minutes."]}}